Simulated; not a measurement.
{"formula": "Dy2O3", "space_group": "Ia-3", "property": "band gap", "method": {"name": "HSE06, without phonons or spin–orbit coupling", "program": "our DFT code"}, "notes": ["HSE06's band edges were sought on its k-mesh, at points where the ground state's bands lie at or near their edges, and where its own levels pointed to a narrower gap. So a place that symmetry doesn't fix is usually taken from those bands, and is only rough.", "Real 4f levels can lie within the gap, and absorb light below it.", "Coordinates of k are in the reciprocal axes of the conventional cell.", "The remaining notes are on the crystal's structure and ground state.", "Dy is calculated as trivalent, with its 4f electrons held in the core, so their moment and levels are left out. Its PAW file is pslibrary's, regenerated with an added f projector that was set by agreement with VASP."], "caution": "The crystal's structure or ground state is in some doubt; see the notes after the results.", "structure": {"cell": {"a": 10.598}, "sites": [["Dy", "8a", 0, 0, 0], ["Dy", "24d", 0.2825, 0, 0.25], ["O", "48e", 0.0986, 0.141, 0.6295]], "relaxed_in": "r²SCAN", "starting_structure": "a calculated one from the Materials Project"}, "values": {"band_gap_eV": 5.48, "gap_type": "indirect, but nearly direct", "valence_top_at": "near k = (0.5, 0, 0)", "conduction_bottom_at": "Γ", "least_direct_gap_eV": 5.51, "least_direct_gap_at": "Γ"}, "measured": ["The measured band gap is 4.9 eV, at an unstated temperature, by optical measurements, taken here to be of the form with space group Ia-3 (quoted by Gillen et al., arXiv:1208.0503, 2012). The calculation holds the 4f electrons of Dy in the core, and so leaves out their levels, which may set a measured gap.", "A measured gap includes the effects of vibrations and of spin–orbit coupling, which usually narrow it, and an optical one is lower again by the exciton's binding. Where the gap is indirect, a value that isn't said to be direct or indirect may be the lowest direct gap.", "Measured: band gap 5.0 eV.", "Measured: band gap 4.9 eV (optical edge).", "Measured: band gap 4.9 eV."], "ground_state": {"method": "r²SCAN", "program": "our DFT code", "energy_above_hull_meV_per_atom": 0, "band_gap_eV": 4.5, "magnetic_order_without_4f_moments": "none"}, "notes_on_the_results": {"notes": ["At their nearest, the two edges' k-points lie 0.30 Å⁻¹ apart.", "The remaining notes are on the crystal's structure and ground state.", "Only estimates put some other structures of this formula higher, so one may still be lower. They rest partly on a stored DFT result in VASP's r²SCAN+rVV10, shifted by a fit to the scale of our DFT code's r²SCAN, and partly on a structure that a learned potential relaxed, and DFT didn't."], "on_the_method": {"known_error": "In our tests on crystals other than halides to which it gave 4 to 6 eV, HSE06 missed 14 measured band gaps by 0.4 eV on average, nearly always too narrow, and 28 edges of absorption by as much, either way."}}, "run_times": {"this_property": ["Our DFT code, HSE06 single point with band energies (40 atoms, 2×2×2 k-mesh, bands at 2 k-points): 2.6 min on 16 vCPUs (AMD EPYC)."]}}